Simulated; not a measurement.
{"material": "amorphous Sn₄₆Zn₂₂In₁₆W₁₆ oxide", "family": "amorphous oxide semiconductors", "design": {"base": "Sn", "second": "W", "second_percent": 16, "third": "Zn", "third_percent": 22, "fourth": "In", "fourth_percent": 16}, "nominal_atomic_percent": {"In": 5.59, "O": 65.03, "Sn": 16.08, "W": 5.59, "Zn": 7.69}, "method": "One cell of this glass, which learned potentials quenched from the melt and DFT then relaxed. One cell's values scatter about the glass's. Springs kept the hot anions from pairing. So fast a quench leaves more disorder than a real glass has, and the composition may really crystallise or unmix. VASP then calculated the cells in r²SCAN+rVV10 at one k-point, without spin. A cell counts as relaxed if no force is over 0.15 eV/Å. A learned potential proposes how the ions follow a strain or a field, and directions in which it slides are pinned. That can leave one cell's modulus a fifth too high. The moduli are Voigt's averages, an upper bound. Neighbours are counted within 1.32 times the cation's usual distance to its three nearest anions, and their means are over the cations. The mean bond length averages each kind of bond's median. The formation energy is from the elements' crystals and molecules, whose runs had their own cutoff and k-meshes, with no correction. The electrons' responses are plain r²SCAN's. ε∞ is from our DFT code, by perturbation theory on a 3×3×3 mesh, with the cells as VASP had relaxed them. The ions' part of κ is VASP's, with Born charges from a finite field at one k-point. The spectrum is VASP's, of independent electrons on a 3×3×3 mesh, with the empty bands raised by HSE06's shift. Tauc's line is fitted where α is 30,000 to 200,000 per cm, and no gap is given where it ends well below the cells' lowest transitions. The index is at 633 nm, from our DFT code's ε∞, with that spectrum's dispersion.", "check_against_measurements": {"summary": "Against measurements on dense films and bulk glasses of oxides and oxynitrides, this method's mean error, and its root-mean-square error in a change, were: density 1% low and 5% (45 cases); Young's modulus 18% low and 21% (29 cases); index 1% high and 3% (34 cases); dielectric constant κ 3% low and 37% (76 cases); Tauc gap 13% low and 23% (31 cases, and 1 with no value). Over amorphous materials of all sorts, they were 1% high and 2% for 50 bond lengths, and 1% high and 13% for 53 coordination numbers. No formation energy or thermal conductivity was compared. Those cases had ε∞ from VASP's finite field at one k-point, so the index and κ with our DFT code's ε∞ haven't been compared with measurements.", "properties": {"density": {"bar": "met", "least_change_taken_as_resolved": "12%"}, "Young's modulus": {"bar": "missed, with an error in a change of 21% (23% among films), against a bar of 11% and 64% for predicting no change", "least_change_taken_as_resolved": "26%"}, "refractive index": {"bar": "missed, with an error in a change of 4.1% among films, against a bar of 3.5% and 19% for predicting no change", "least_change_taken_as_resolved": "7%"}, "dielectric constant κ": {"bar": "missed, with an error in a change of 37% (45% among films), against a bar of 15% and 90% for predicting no change", "least_change_taken_as_resolved": "57%"}, "mean bond length": {"bar": "missed, with an error in a change of 2.7% among films, against a bar of 2% and 22% for predicting no change", "least_change_taken_as_resolved": "4%"}, "mean coordination number": {"bar": "missed, with an error in a change of 13% (15% among films), against a bar of 10% and 69% for predicting no change", "least_change_taken_as_resolved": "17%"}}}, "atoms_in_the_cell": {"In": 4, "O": 64, "Sn": 16, "W": 6, "Zn": 8}, "density_g_per_cm3": 6.351, "youngs_modulus_gpa": 76.957, "mean_coordination": 5.265, "mean_bond_length_angstrom": 2.018, "formation_energy_ev_per_atom": -1.816, "static_dielectric_constant": 14.439, "refractive_index": 2.061, "tauc_gap_ev": 3.242, "bulk_modulus_gpa": 69.854, "shear_modulus_gpa": 29.231, "electronic_dielectric_constant": 4.06, "hse06_gap_between_levels_at_gamma_ev": 2.925, "failures": [], "structure_from_the_learned_potential": {"cubic_cell_side_angstrom": 10.987, "positions_angstrom": {"In": [[8.347, 2.631, 4.316], [7.182, 0.334, 9.971], [2.618, 6.312, 5.555], [6.768, 9.96, 4.759]], "O": [[10.894, 8.307, 9.957], [8.131, 10.282, 6.327], [7.671, 10.285, 0.762], [4.798, 9.52, 5.362], [10.277, 5.631, 2.666], [4.692, 1.676, 6.109], [0.954, 7.463, 1.336], [5.27, 0.153, 1.305], [2.403, 10.471, 5.755], [7.802, 5.921, 4.026], [1.781, 5.146, 4.02], [10.328, 9.712, 1.227], [0.914, 3.21, 9.183], [3.6, 3.17, 4.228], [6.921, 6.674, 7.665], [4.182, 9.063, 2.059], [9.66, 3.822, 5.511], [8.806, 2.336, 9.343], [1.593, 5.866, 9.437], [3.906, 1.452, 9.882], [7.105, 4.63, 6.324], [9.613, 4.488, 0.053], [9.347, 10.719, 9.784], [4.582, 5.731, 5.94], [5.976, 7.5, 0.801], [9.382, 4.861, 8.235], [3.662, 10.948, 7.868], [0.964, 0.187, 9.144], [7.025, 8.023, 5.412], [6.858, 3.881, 8.835], [1.335, 2.259, 5.914], [8.762, 3.15, 2.333], [7.981, 1.863, 6.229], [9.795, 0.944, 4.505], [0.696, 2.954, 3.152], [10.515, 8.363, 3.709], [2.3, 7.871, 4.089], [4.172, 5.43, 2.568], [6.763, 4.904, 0.81], [7.088, 0.822, 3.768], [3.272, 6.893, 0.563], [6.815, 2.072, 0.311], [10.775, 1.765, 0.573], [4.159, 0.527, 3.89], [9.442, 6.802, 6.113], [10.815, 9.926, 5.983], [5.149, 8.7, 7.774], [1.13, 5.147, 6.556], [9.022, 7.601, 1.117], [4.087, 4.022, 0.033], [3.234, 2.062, 1.689], [10.205, 1.355, 7.473], [2.201, 10.532, 0.651], [6.415, 3.531, 3.735], [6.469, 0.94, 8.248], [2.84, 8.867, 9.365], [1.441, 4.374, 1.043], [4.176, 3.74, 8.044], [5.777, 9.536, 10.266], [6.821, 9.116, 2.829], [5.159, 6.245, 9.492], [1.5, 10.834, 3.167], [2.624, 8.035, 6.753], [8.146, 8.282, 9.761]], "Sn": [[2.747, 10.808, 9.739], [1.136, 9.426, 4.55], [4.779, 1.852, 8.08], [10.593, 3.605, 1.545], [7.859, 3.707, 10.59], [4.921, 5.726, 0.528], [6.283, 7.884, 9.192], [0.301, 4.903, 8.32], [5.562, 5.128, 7.725], [1.811, 7.58, 10.399], [2.654, 3.84, 2.57], [2.916, 1.412, 5.207], [10.672, 1.574, 9.509], [3.379, 0.064, 2.167], [0.566, 3.848, 5.008], [8.374, 3.348, 7.433]], "W": [[7.802, 6.475, 5.751], [9.602, 0.292, 6.14], [9.484, 9.144, 10.699], [10.397, 7.334, 2.233], [5.913, 9.252, 1.305], [3.81, 9.384, 6.816]], "Zn": [[0.475, 0.261, 1.537], [2.339, 4.011, 10.294], [7.512, 4.755, 2.568], [5.026, 4.688, 4.38], [7.244, 0.949, 1.889], [3.117, 7.323, 2.449], [4.784, 2.255, 0.466], [5.491, 1.93, 4.262]]}}, "structure_relaxed_by_dft": {"cubic_cell_side_angstrom": 10.941, "positions_angstrom": {"In": [[8.34, 2.515, 4.166], [7.233, 0.463, 9.896], [2.572, 6.213, 5.524], [6.748, 9.875, 4.744]], "O": [[10.907, 8.066, 9.655], [8.043, 10.347, 6.383], [7.613, 10.363, 0.825], [4.74, 9.387, 5.256], [9.723, 5.938, 2.568], [4.473, 1.858, 6.162], [0.851, 7.243, 1.228], [5.271, 0.175, 1.402], [2.37, 10.49, 5.789], [7.111, 5.878, 4.284], [1.762, 5.198, 3.864], [10.36, 9.504, 1.01], [1.008, 3.031, 9.108], [3.605, 3.224, 4.153], [6.819, 6.594, 7.782], [4.324, 9.023, 2.145], [9.474, 4.152, 4.595], [8.754, 2.221, 9.502], [1.665, 5.695, 9.266], [3.84, 1.391, 9.94], [6.832, 4.408, 6.534], [9.785, 4.477, 10.749], [9.29, 10.622, 9.651], [4.488, 5.626, 6.07], [6.037, 7.625, 0.53], [9.392, 4.446, 7.753], [3.699, 10.839, 7.906], [1.008, 10.918, 9.278], [7.062, 8.074, 5.659], [6.828, 4.085, 9.18], [1.146, 2.332, 5.741], [8.761, 3.147, 1.944], [8.307, 1.971, 6.179], [9.774, 0.855, 4.407], [0.768, 2.967, 2.986], [10.435, 8.553, 3.53], [2.249, 7.872, 4.103], [4.296, 5.569, 2.699], [6.908, 5.082, 1.045], [7.006, 0.781, 3.808], [3.3, 6.847, 0.674], [6.716, 2.093, 0.348], [10.814, 1.626, 0.534], [4.135, 0.557, 3.974], [9.304, 6.628, 6.025], [10.701, 9.783, 5.968], [5.127, 8.647, 7.696], [1.018, 5.089, 6.461], [8.858, 7.668, 0.797], [4.107, 4.037, 0.427], [3.173, 1.963, 1.701], [10.291, 1.17, 7.505], [2.284, 10.27, 0.743], [6.498, 3.434, 3.604], [6.486, 1.473, 8.24], [2.933, 8.655, 9.371], [1.548, 4.355, 0.872], [3.995, 3.723, 8.418], [5.771, 9.735, 10.147], [6.92, 8.935, 2.837], [4.974, 6.246, 9.546], [1.494, 10.826, 3.195], [2.587, 7.975, 6.715], [8.083, 8.292, 9.432]], "Sn": [[2.829, 10.582, 9.795], [1.098, 9.413, 4.561], [4.547, 1.815, 8.109], [10.714, 3.504, 1.32], [7.913, 3.723, 10.879], [5.036, 5.766, 0.701], [6.107, 7.917, 9.26], [0.263, 4.682, 8.274], [5.393, 5.081, 7.885], [1.864, 7.341, 10.341], [2.761, 3.886, 2.438], [2.778, 1.512, 5.113], [10.688, 1.44, 9.457], [3.391, 0.019, 2.248], [0.444, 3.948, 4.783], [7.924, 3.095, 7.737]], "W": [[7.609, 6.424, 5.976], [9.568, 0.3, 6.108], [9.512, 8.943, 10.359], [10.23, 7.55, 2.042], [6.026, 9.31, 1.332], [3.763, 9.32, 6.729]], "Zn": [[0.527, 0.104, 1.48], [2.598, 3.947, 10.069], [7.917, 4.951, 2.791], [5.298, 4.84, 4.372], [7.165, 1.062, 1.935], [3.198, 7.342, 2.546], [4.761, 2.203, 0.553], [5.399, 2.032, 4.265]]}}, "run_times": ["r²SCAN response to a field in our DFT code, 4 runs (98 to 103 atoms): 32 to 38 s each on one H100."]}